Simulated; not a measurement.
{"formula": "Nb2Co2InBi", "space_group": "I-42d", "property": "refractive index and optical absorption", "method": {"name": "r²SCAN by independent particles, moved to HSE06's gap, without excitons, local fields, phonons or spin–orbit coupling", "program": "dft", "known_error": "In our tests on 54 crystals with direct gaps over 1.2 eV, it missed the refractive index measured below the gap by 3% on average, while Abbe numbers were about a quarter too high, and absorption near the edge was often only half the measured."}, "notes": ["If p, d or f levels of Bi form a band edge, spin–orbit coupling mixes them, which can brighten a weak or forbidden transition, though not one that parity forbids.", "The onsets share the error of HSE06's gap. In our tests on eight compounds of Cr, Fe, Co or Ni without moments, HSE06's gap was always wider than the measured one, by 0.5 to 2.3 eV, about as much as it lay above plain r²SCAN's.", "The remaining notes are on the crystal's structure and ground state.", "r²SCAN puts the magnetic metals Cr, Fe and Co too low in energy beside many of their compounds, so one that has been made can seem unstable, most of all where that element is among its competing phases.", "In an intermetallic compound, boride, carbide or silicide of a transition metal, the gap in r²SCAN can be too wide as well as too narrow."], "caution": "Some of these results are doubtful; see the notes after them.", "structure": {"cell": {"a": 5.987, "c": 11.994}, "sites": [["Nb", "8c", 0, 0, 0.2446], ["Co", "8d", 0.2515, 0.25, 0.125], ["In", "4a", 0, 0, 0], ["Bi", "4b", 0, 0, 0.5]], "relaxed_in": "r²SCAN", "starting_structure": "a calculated one from the Open Quantum Materials Database"}, "values": {"refractive_index_at_long_wavelengths": 4.79, "electronic_permittivity": 23.0, "refractive_index_at_589_nm": 7.97, "refractive_index_at_589_nm_by_polarisation": {"across c": 7.9, "along c": 8.1}, "birefringence_at_long_wavelengths": 0.019, "birefringence_at_589_nm": 0.193, "abbe_number": null, "onset_of_direct_absorption_at_1_per_μm_eV": 1.35, "onset_above_band_gap_eV": 0.28, "onset_of_direct_absorption_at_10_per_μm_eV": 1.74, "direct_absorption_at_589_nm_per_μm": 67, "efficiency_of_an_ideal_solar_cell_0.5_μm_thick_by_direct_absorption_percent": 26.3}, "ground_state": {"method": "r²SCAN", "program": "dft", "energy_above_hull_meV_per_atom": 58, "magnetic_order": "none"}, "notes_on_the_results": {"notes": ["Every transition is moved up by 0.13 eV, which makes the least direct gap 1.06 eV, as in HSE06. That is also its band gap.", "The transition across r²SCAN's least direct gap, at Γ, is weak: its Kane energy 2|p|²/m is 0.15 eV, as a mean over polarisations (0.22 across c and 0.00 along c). That is summed over the 2 transitions within about 0.03 eV of the lowest. The first transition at that point whose mean Kane energy is 1 eV or more lies 0.89 eV higher.", "The polarisations' onsets lie close together: their spread, from where one reaches 1 per μm to where all do, is 0.04 eV.", "Up to 8 eV, the mean ε₂, smoothed by 0.1 eV, has a peak of 59 at 2.3 eV.", "Light of 589 nm lies above the direct gap, so the index there is the real part of a complex one, which we haven't tested and which can change fast with the wavelength. The mean index doesn't rise from 656 nm to 486, where it is 7.30 and 4.62, so it has no Abbe number.", "Sunlight (AM1.5G) offers 45.1 mA/cm² above the band gap of 1.06 eV, of which a film 500 nm thick on a mirror, with no reflection at its front, absorbs 37.3. With only the radiative loss of a perfect absorber with that gap, a film's efficiency would be 26.3%.", "Spin–orbit coupling, which is left out, narrows the least direct gap by 0.10 eV, and may move the onsets by as much."]}, "run_times": {"this_property": ["HSE06 single point with band energies (12 atoms, 75 k-points, bands at 6 k-points): 56 s on 16 vCPUs (AMD EPYC).", "r²SCAN single point with independent-particle optics (12 atoms, 147 k-points, 172 bands, k·p interpolation between the k-points): 2.3 min on 4 vCPUs (AMD EPYC).", "r²SCAN single point with independent-particle optics (12 atoms, 147 k-points, 1 k-point for the optics, 57 empty bands): 40 s on 4 vCPUs (AMD EPYC).", "Together these used 27 vCPU-minutes."]}}